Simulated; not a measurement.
{"formula": "Cu2SiS3", "space_group": "Cmc2_1", "property": "shifts of the vibrations at Γ with pressure", "method": {"name": "harmonic modes at Γ, from force constants by perturbation theory in r²SCAN, in cells with 2% less and more volume, with the shape and atoms relaxed", "program": "The DFT code, with our own scripts for the modes and their slopes", "known_error": "In our tests on 14 insulators without moments, half of 62 measured slopes, all under 10 cm⁻¹ per GPa, were met within 0.4, and nine in ten within 1.1."}, "notes": ["A Grüneisen parameter is −d ln ν/d ln V, and a slope is that times the frequency over the bulk modulus, both at zero pressure and 0 K.", "In our tests, two codes' Grüneisen parameters differed by up to 0.15 for lines above 170 cm⁻¹, and mostly by up to 0.4 for those from 90 to 150, and none under 90 was compared. For a line near 90 cm⁻¹ that pressure softens fast, they were −5.9 and −4.4.", "Polar modes are taken at their transverse frequencies.", "The remaining notes are on the crystal's structure and ground state.", "r²SCAN puts Cu's and Ag's filled d levels too high, so such a compound's gap is typically 0.6 to 1.1 eV too narrow, and can close."], "structure": {"cell": {"a": 10.912, "b": 6.351, "c": 6.043}, "sites": [["Cu", "8b", 0.1614, 0.1638, 0], ["Si", "4a", 0, 0.3309, 0.471], ["S", "4a", 0, 0.3448, 0.8429], ["S", "8b", 0.1616, 0.177, 0.375]], "relaxed_in": "r²SCAN", "starting_structure": "a calculated one from the Materials Project"}, "values": {"highest_mode_slope_cm-1_per_GPa": 6.0, "highest_mode_gruneisen_parameter": 0.96, "least_gruneisen_parameter_of_modes_from_50_cm-1": -0.1, "modes": [{"frequency_cm-1": 69, "symmetry": "A2", "allowed_in": "Raman", "gruneisen_parameter": -0.1, "slope_cm-1_per_GPa": -0.1, "kinetic_energy_and_motion": "Cu 78%, S 19%"}, {"frequency_cm-1": 72, "symmetry": "A1", "allowed_in": "Raman and infrared", "gruneisen_parameter": -0.1, "slope_cm-1_per_GPa": -0.1, "kinetic_energy_and_motion": "Cu 75%, S 22%"}, {"frequency_cm-1": 89, "symmetry": "A2", "allowed_in": "Raman", "gruneisen_parameter": 1.3, "slope_cm-1_per_GPa": 1.3, "kinetic_energy_and_motion": "Cu 87%"}, {"frequency_cm-1": 92, "symmetry": "B1", "allowed_in": "Raman and infrared", "gruneisen_parameter": 0.8, "slope_cm-1_per_GPa": 0.8, "kinetic_energy_and_motion": "Cu 85%"}, {"frequency_cm-1": 96, "symmetry": "B2", "allowed_in": "Raman and infrared", "gruneisen_parameter": 1.5, "slope_cm-1_per_GPa": 1.6, "kinetic_energy_and_motion": "Cu 88%"}, {"frequency_cm-1": 101, "symmetry": "A1", "allowed_in": "Raman and infrared", "gruneisen_parameter": 1.7, "slope_cm-1_per_GPa": 1.9, "kinetic_energy_and_motion": "Cu 90%"}, {"frequency_cm-1": 114, "symmetry": "B1", "allowed_in": "Raman and infrared", "gruneisen_parameter": 2.0, "slope_cm-1_per_GPa": 2.6, "kinetic_energy_and_motion": "Cu 85%"}, {"frequency_cm-1": 117, "symmetry": "A2", "allowed_in": "Raman", "gruneisen_parameter": 1.4, "slope_cm-1_per_GPa": 1.9, "kinetic_energy_and_motion": "Cu 81%"}, {"frequency_cm-1": 123, "symmetry": "B2", "allowed_in": "Raman and infrared", "gruneisen_parameter": 1.7, "slope_cm-1_per_GPa": 2.3, "kinetic_energy_and_motion": "Cu 78%"}, {"frequency_cm-1": 162, "symmetry": "A1", "allowed_in": "Raman and infrared", "gruneisen_parameter": 1.6, "slope_cm-1_per_GPa": 2.9, "kinetic_energy_and_motion": "Cu 37%, Si 33%, S 30%"}, {"frequency_cm-1": 163, "symmetry": "B1", "allowed_in": "Raman and infrared", "gruneisen_parameter": 2.6, "slope_cm-1_per_GPa": 4.9, "kinetic_energy_and_motion": "Cu 54%, S 33%"}, {"frequency_cm-1": 166, "symmetry": "B2", "allowed_in": "Raman and infrared", "gruneisen_parameter": 2.5, "slope_cm-1_per_GPa": 4.7, "kinetic_energy_and_motion": "Cu 57%, S 28%, Si 15%"}, {"frequency_cm-1": 189, "symmetry": "A2", "allowed_in": "Raman", "gruneisen_parameter": 1.74, "slope_cm-1_per_GPa": 3.7, "kinetic_energy_and_motion": "S 48%, Cu 27%, Si 25%"}, {"frequency_cm-1": 200, "symmetry": "A1", "allowed_in": "Raman and infrared", "gruneisen_parameter": 1.71, "slope_cm-1_per_GPa": 3.9, "kinetic_energy_and_motion": "S 50%, Si 27%, Cu 23%"}, {"frequency_cm-1": 246, "symmetry": "A2", "allowed_in": "Raman", "gruneisen_parameter": 2.04, "slope_cm-1_per_GPa": 5.7, "kinetic_energy_and_motion": "S 93%"}, {"frequency_cm-1": 251, "symmetry": "B2", "allowed_in": "Raman and infrared", "gruneisen_parameter": 1.12, "slope_cm-1_per_GPa": 3.2, "kinetic_energy_and_motion": "S 58%, Si 30%"}, {"frequency_cm-1": 259, "symmetry": "B1", "allowed_in": "Raman and infrared", "gruneisen_parameter": 2.01, "slope_cm-1_per_GPa": 5.9, "kinetic_energy_and_motion": "S 95%"}, {"frequency_cm-1": 276, "symmetry": "A2", "allowed_in": "Raman", "gruneisen_parameter": 1.88, "slope_cm-1_per_GPa": 5.9, "kinetic_energy_and_motion": "S 90%"}, {"frequency_cm-1": 280, "symmetry": "A1", "allowed_in": "Raman and infrared", "gruneisen_parameter": 1.66, "slope_cm-1_per_GPa": 5.3, "kinetic_energy_and_motion": "S 74%, Cu 16%"}, {"frequency_cm-1": 284, "symmetry": "B2", "allowed_in": "Raman and infrared", "gruneisen_parameter": 1.57, "slope_cm-1_per_GPa": 5.0, "kinetic_energy_and_motion": "S 83%"}, {"frequency_cm-1": 284, "symmetry": "B1", "allowed_in": "Raman and infrared", "gruneisen_parameter": 1.5, "slope_cm-1_per_GPa": 4.8, "kinetic_energy_and_motion": "S 84%"}, {"frequency_cm-1": 296, "symmetry": "A2", "allowed_in": "Raman", "gruneisen_parameter": 1.95, "slope_cm-1_per_GPa": 6.6, "kinetic_energy_and_motion": "S 85%"}, {"frequency_cm-1": 299, "symmetry": "B1", "allowed_in": "Raman and infrared", "gruneisen_parameter": 1.95, "slope_cm-1_per_GPa": 6.6, "kinetic_energy_and_motion": "S 85%"}, {"frequency_cm-1": 305, "symmetry": "A1", "allowed_in": "Raman and infrared", "gruneisen_parameter": 1.45, "slope_cm-1_per_GPa": 5.0, "kinetic_energy_and_motion": "S 85%"}, {"frequency_cm-1": 320, "symmetry": "B2", "allowed_in": "Raman and infrared", "gruneisen_parameter": 1.39, "slope_cm-1_per_GPa": 5.0, "kinetic_energy_and_motion": "S 91%"}, {"frequency_cm-1": 335, "symmetry": "A1", "allowed_in": "Raman and infrared", "gruneisen_parameter": 1.39, "slope_cm-1_per_GPa": 5.3, "kinetic_energy_and_motion": "S 85%"}, {"frequency_cm-1": 363, "symmetry": "B2", "allowed_in": "Raman and infrared", "gruneisen_parameter": 1.64, "slope_cm-1_per_GPa": 6.8, "kinetic_energy_and_motion": "S 87%; stretches Si–S"}, {"frequency_cm-1": 402, "symmetry": "A1", "allowed_in": "Raman and infrared", "gruneisen_parameter": 1.82, "slope_cm-1_per_GPa": 8.3, "kinetic_energy_and_motion": "S 61%, Si 39%; stretches Si–S"}, {"frequency_cm-1": 438, "symmetry": "B2", "allowed_in": "Raman and infrared", "gruneisen_parameter": 1.22, "slope_cm-1_per_GPa": 6.1, "kinetic_energy_and_motion": "Si 53%, S 47%; stretches Si–S"}, {"frequency_cm-1": 484, "symmetry": "B2", "allowed_in": "Raman and infrared", "gruneisen_parameter": 1.13, "slope_cm-1_per_GPa": 6.2, "kinetic_energy_and_motion": "Si 55%, S 45%; stretches Si–S"}, {"frequency_cm-1": 506, "symmetry": "A1", "allowed_in": "Raman and infrared", "gruneisen_parameter": 0.99, "slope_cm-1_per_GPa": 5.7, "kinetic_energy_and_motion": "Si 51%, S 49%; stretches Si–S"}, {"frequency_cm-1": 552, "symmetry": "B1", "allowed_in": "Raman and infrared", "gruneisen_parameter": 0.98, "slope_cm-1_per_GPa": 6.2, "kinetic_energy_and_motion": "Si 60%, S 40%; stretches Si–S"}, {"frequency_cm-1": 553, "symmetry": "A2", "allowed_in": "Raman", "gruneisen_parameter": 0.96, "slope_cm-1_per_GPa": 6.0, "kinetic_energy_and_motion": "Si 61%, S 39%; stretches Si–S"}], "bulk_modulus_GPa": 88, "percent_change_of_axes_for_1_percent_of_volume": {"a": 0.35, "b": 0.36, "c": 0.29}}, "ground_state": {"method": "r²SCAN", "program": "dft", "energy_above_hull_meV_per_atom": 8, "magnetic_order": "none"}, "notes_on_the_results": {"notes": ["A separate calculation of its harmonic spectrum, by frozen waves, found no imaginary mode at its own wavevectors."]}, "run_times": {"this_property": ["r²SCAN relaxation in a fixed cell, 6 runs (12 atoms, 180 k-points): from 10 s (1 step) to 21 s (6 steps) on 16 vCPUs (AMD EPYC), summing to 86 s.", "r²SCAN DFPT Γ-point phonons with their ground state, 3 runs (12 atoms, 72 k-points): 25 to 27 s each on 16 vCPUs (AMD EPYC), summing to 78 s.", "Together these used 44 vCPU-minutes."]}}